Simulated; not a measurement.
{"formula": "C16H14CoN4O2S2", "space_group": "P-1", "property": "magnetic ground state among collinear orders", "method": {"name": "r²SCAN+rVV10", "program": "dft", "known_error": "On insulators without a U in our tests, it told rightly whether a magnet has a net moment or is an antiferromagnet in 124 of 135, missed measured ordered moments by 0.4 μB on average, and gave an order to 9 of 22 that really have none. Its competing phases and elements may have used one too. Put on one zero, their energies agreed within 0.13 meV per atom in nine of ten, but about one magnetic run in fifty ended in another state."}, "notes": ["The moments are spins alone, and a site's is that within a sphere whose radius is about 0.4 of its atom's shortest bond.", "A label such as N1 counts that element's sites, in the structure's order.", "Without a U, the gap in r²SCAN+rVV10 of a compound with moments on an open d shell can be several times too narrow."], "caution": "Some of these results are doubtful; see the notes after them.", "structure": {"cell": {"a": 5.568, "b": 8.272, "c": 10.01, "alpha": 79.19, "beta": 85.57, "gamma": 67.53}, "sites": [["Co", "1a", 0, 0, 0], ["C", "2i", 0.0102, 0.5113, 0.7586], ["C", "2i", 0.057, 0.3574, 0.8539], ["C", "2i", 0.1039, 0.1594, 0.4536], ["C", "2i", 0.1845, 0.4402, 0.3373], ["C", "2i", 0.2495, 0.2792, 0.4471], ["C", "2i", 0.2639, 0.7011, 0.2338], ["C", "2i", 0.3241, 0.5494, 0.3308], ["C", "2i", 0.5833, 0.9001, 0.8724], ["O", "2i", 0.4183, 0.2507, 0.5289], ["N", "2i", 0.0753, 0.7492, 0.1418], ["N", "2i", 0.243, 0.0644, 0.1008], ["H", "2i", 0.1065, 0.7675, 0.5447], ["H", "2i", 0.1257, 0.5904, 0.7613], ["H", "2i", 0.1482, 0.0954, 0.3636], ["H", "2i", 0.163, 0.0583, 0.5443], ["H", "2i", 0.207, 0.3172, 0.9294], ["H", "2i", 0.3675, 0.7889, 0.23], ["H", "2i", 0.4791, 0.518, 0.4014], ["S", "2i", 0.3439, 0.8476, 0.8386]], "relaxed_in": "r²SCAN+rVV10", "starting_structure": "a measured one from the Crystallography Open Database"}, "values": {"magnetic_order": "antiferromagnetic", "kind_of_order_is_decided_in_this_method": false, "net_moment_μB_per_formula_unit": 0.0, "site_moments_μB": {"Co": [2.47, -2.47], "N1": [0.04, -0.04]}, "list_of_orders": [{"order": "spins opposed in all of the Co–Co pairs at 5.56 Å, none at 8.01 Å and all at 10.01 Å", "energy_meV_per_magnetic_atom": -1.1}, {"order": "the ground state's order (spins opposed in all of the Co–Co pairs at 5.56 Å, none at 8.01 Å and none at 10.01 Å)", "energy_meV_per_magnetic_atom": -1.1}, {"order": "spins opposed in all of the Co–Co pairs at 5.56 Å, all at 8.01 Å and none at 10.01 Å", "energy_meV_per_magnetic_atom": -0.8}, {"order": "spins opposed in all of the Co–Co pairs at 5.56 Å, all at 8.01 Å and all at 10.01 Å", "energy_meV_per_magnetic_atom": -0.8}, {"order": "parallel spins", "energy_meV_per_magnetic_atom": 0}]}, "ground_state": {"method": "r²SCAN+rVV10", "program": "dft", "energy_above_hull_meV_per_atom": 253}, "notes_on_the_results": {"notes": ["By their coarse meshes of k-points, the list's energies can be several meV off.", "The crystal's relaxation moved far from the starting structure.", "Its volume ends 9% smaller than in the measured structure from which it began. The calculation leaves out thermal and zero-point expansion.", "An atom of Co has a shortest bond of 2.02 Å, against 2.22 in the starting structure.", "Spins are opposed in all of the Co–Co pairs at 5.57 Å and in none at 8.01 Å. The spins form alternating (110) layers, 5.3 Å apart.", "This is the lowest state found from 13 collinear starts. The list's distances and energies, per Co, are from rougher runs with fewer k-points, on the structure relaxed from parallel spins. With the two compared states relaxed and with the full k-points, this state lies 1.5 meV per Co below parallel spins. The list leaves out further states, from 0.0 up.", "Other spin states of Co were relaxed from the one that is given, of a net 3 μB per Co, with any net moment held. They kept its symmetry, so another distortion could lower them. The state of 1 μB lies 30 meV per Co lower. So the state of 3 μB, to which every other result here belongs, isn't the lowest."]}}